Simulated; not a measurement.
{"formula": "Ra(OH)Br·2H2O", "space_group": "P4/nmm", "property": "electric field gradients and quadrupole couplings", "method": {"name": "r²SCAN+rVV10", "program": "dft", "known_error": "In our tests on 74 crystals, 83 quadrupole couplings of various elements lay typically 10% from the measured ones, and within 25% four times in five, though small ones can be far off."}, "notes": ["The gradients are for atoms at rest. Vzz is the tensor's principal value of largest size. A coupling is the size of eQVzz/h, for the isotope's tabulated quadrupole moment Q (Stone, IAEA, INDC(NDS)-0833, 2021). A site's number counts its element's sites in the structure's order.", "We haven't compared a gradient at Ra with measurement, so the known error doesn't cover it.", "Our tests had no ²H. Where water or a CH₃, NH₃ or NH₄ group turns, a measured coupling is an average, and can be far smaller.", "The values leave out spin–orbit coupling.", "The remaining notes are on the crystal's structure and ground state.", "Nearly all the compounds of Ra from which the hull is built are copies of like elements' compounds, so a missing competing phase is likelier than usual.", "The gap in r²SCAN+rVV10 is typically 20 to 30% too narrow, by our tests."], "caution": "Some of these results are doubtful; see the notes after them.", "values": {"sites": {"Ra": {"Vzz_1e21_V_per_m2": 1.02, "asymmetry": 0.0}, "O1": {"Vzz_1e21_V_per_m2": 12.9, "asymmetry": 0.0, "isotope": "17O", "quadrupole_coupling_size_MHz": 8.01, "highest_NQR_line_MHz": 2.4}, "O2": {"Vzz_1e21_V_per_m2": -10.2, "asymmetry": 0.92, "isotope": "17O", "quadrupole_coupling_size_MHz": 6.34, "highest_NQR_line_MHz": 1.7}, "H1": {"Vzz_1e21_V_per_m2": 4.69, "asymmetry": 0.0, "isotope": "2H", "quadrupole_coupling_size_MHz": 0.324, "highest_NQR_line_MHz": 0.243}, "H2": {"Vzz_1e21_V_per_m2": 2.45, "asymmetry": 0.11, "isotope": "2H", "quadrupole_coupling_size_MHz": 0.17, "highest_NQR_line_MHz": 0.132}, "Br": {"Vzz_1e21_V_per_m2": -2.98, "asymmetry": 0.0, "Vzz_axis": "along c (towards a neighbouring Ra)", "isotope": "79Br", "quadrupole_coupling_size_MHz": 22.3, "highest_NQR_line_MHz": 11.1}}}, "structure": {"origin_choice": 2, "cell": {"a": 4.634, "c": 11.744}, "sites": [["Ra", "2c", 0.25, 0.25, 0.1955], ["O", "2c", 0.25, 0.25, 0.5611], ["O", "4f", 0.75, 0.25, 0.3369], ["H", "2c", 0.25, 0.25, 0.4792], ["H", "8i", 0.25, 0.5726, 0.6135], ["Br", "2c", 0.25, 0.25, 0.9001]], "relaxed_in": "r²SCAN+rVV10", "starting_structure": "a guess, made by putting other elements into another crystal's structure, with its cell estimated from like compounds, by learned potentials and a fit to DFT's volumes"}, "ground_state": {"method": "r²SCAN+rVV10", "program": "dft", "energy_above_hull_meV_per_atom": 0, "magnetic_order": "none"}, "notes_on_the_results": {"notes": ["By Löwdin's projections, Br's p orbital along the axis of Vzz holds 1.82 electrons, and the two across it 1.80 each on average. These counts move charge from anions to cations, so they compare only between sites with like neighbours, and to about 0.03 electron. In our tests an imbalance of under 0.2 electron followed the gradient poorly.", "Where the asymmetry is near 1, Vzz's sign and axis say little."]}, "run_times": {"this_property": ["r²SCAN+rVV10 single point with electric field gradients (20 atoms, 144 k-points): 41 s on 4 vCPUs (Intel Xeon).", "r²SCAN+rVV10 single point (20 atoms, 144 k-points): 52 s on 4 vCPUs (Intel Xeon).", "Together these used 6.2 vCPU-minutes."]}}